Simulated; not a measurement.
{"formula": "YHfIrO6", "space_group": "P-31c", "property": "orbital make-up of the electronic states", "method": {"name": "r²SCAN, with Löwdin's projections of the states", "program": "our DFT code", "known_error": "In our tests on 61 crystals, our DFT code and VASP agreed within 0.05 eV on a centre and 1 point on a share nine times in ten, but another choice of orbitals often changes a share by 10 to 60% of itself, and typically moves a centre by 0.1 eV, or by 0.3 for an early metal's d and 0.7 for a metal's p."}, "notes": ["Our DFT code projects the states on free atoms' orbitals, made orthogonal by Löwdin's method, and our own script averages over energy, so counts and shares are approximate.", "A shell's centre is the mean energy of the middle 80% of its filled states, over all its element's atoms, and its marks are the means around their 10% and 90% points. Its count includes its share of the bonds, so a formally empty shell has one too.", "What a shell has below the lowest energy that is counted, as in the 2s bands of N, O and F, is left out, so its count can be short.", "Energies are from the valence-band top, and states are counted down to −12 eV. A shell may have gaps between its marks, so its centre is a mean and needn't be a level. Weight in a distant band can pull a mark far out, and the centre too.", "The shares of the highest filled and the lowest empty state are means over any states that are degenerate with them. Those within 0.3 eV can differ, since a flatter band nearby can outweigh that state.", "The rest of the states lies in shells that aren't named, such as most elements' outer s, or in no orbital, as between the atoms. Most metals' empty p shells aren't projected on, so their neighbours' counts and shares take in part of that weight.", "The d shell of Y is wide enough to take in part of the neighbours' states, so its weight in the filled states can be too high.", "These states are calculated without spin–orbit coupling, which would split Hf 5d and Ir 5d.", "The remaining notes are on the crystal's structure and ground state.", "The magnetic orders were compared without spin–orbit coupling, which is strong on Ir, and can change which is lowest.", "r²SCAN can choose the wrong magnetic order, or give one to a crystal that really has none."], "caution": "The crystal's structure or ground state is in some doubt; see the notes after the results.", "structure": {"cell": {"a": 5.251, "c": 9.773}, "sites": [["Y", "2b", 0, 0, 0], ["Hf", "2c", "1/3", "2/3", 0.25], ["Ir", "2d", "2/3", "1/3", 0.25], ["O", "12i", 0.0161, 0.3604, 0.6375]], "relaxed_in": "r²SCAN", "starting_structure": "a calculated one from the Alexandria database"}, "values": {"filled_shells": {"Y 4d": {"electrons_per_atom": 1.1, "centre_eV": -4.1, "lower_mark_eV": -6.5, "upper_mark_eV": -1.5}, "Hf 5d": {"electrons_per_atom": 1.7, "centre_eV": -4.54, "lower_mark_eV": -6.5, "upper_mark_eV": -2.2}, "Ir 5d": {"electrons_per_atom": 6.3, "centre_eV": -4.5, "lower_mark_eV": -6.8, "upper_mark_eV": -0.4}, "O 2p": {"electrons_per_atom": 4.9, "centre_eV": -3.66, "lower_mark_eV": -6.3, "upper_mark_eV": -1.6}}, "shares_within_0.3_eV_of_the_valence_band_top_percent": {"Ir 5d": 52, "O 2p": 41, "Hf 5d": 2, "Y 4d": 2, "the rest": 3}, "shares_within_0.3_eV_of_the_conduction_band_bottom_percent": {"Ir 5d": 54, "O 2p": 39, "Y 4d": 2, "Hf 5d": 2, "the rest": 2}, "shares_of_the_highest_filled_state_percent": {"Ir 5d": 48, "O 2p": 46, "Y 4d": 2, "Hf 5d": 2, "the rest": 2}, "shares_of_the_lowest_empty_state_percent": {"Ir 5d": 55, "O 2p": 37, "Y 4d": 2, "Hf 5d": 2, "the rest": 3}}, "ground_state": {"method": "r²SCAN", "program": "our DFT code", "energy_above_hull_meV_per_atom": 95, "magnetic_order": "antiferromagnetic"}, "notes_on_the_results": {"notes": ["The remaining notes are on the crystal's structure and ground state.", "A distortion to a lower symmetry strains the crystal by up to 0.7% and shifts atoms by up to 0.06 Å, which is averaged out in the structure that is given.", "Without a U, the gap in r²SCAN of a compound with moments on an open d shell can be several times too narrow.", "By the formula's charges, its Ir has four 5d electrons, and in an octahedron spin–orbit coupling usually leaves such an ion with no moment (J = 0). So the real crystal may well have no moments on Ir, and no order of them. In our tests K₂OsBr₆ and Ba₂YIrO₆ kept their moments even with the coupling, though both are really non-magnetic (Warzanowski et al., doi:10.1103/PhysRevB.108.125120, 2023; and Hammerath et al., arXiv:1707.06027, 2017)."]}, "run_times": {"this_property": ["Our DFT code, r²SCAN single point with density of states (18 atoms, 147 k-points, 864-point k-mesh for the density of states, spin-polarised): 2.8 min on 16 vCPUs (AMD EPYC)."]}}